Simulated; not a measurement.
{"property": "segregation of a dopant, solute or vacancy to a planar fault", "host": "Re", "host_structure": "hcp", "fault": "I2 stacking fault on (0 0 0 1)", "guest": "Nb on a site of Re", "series": ["Guests on sites of Re at the I2 stacking fault on (0 0 0 1) in hcp Re"], "definition": "A segregation energy is that of the cell with the guest at a site, less that with it at the reference, 12.3 Å from the fault's middle. A negative one means that the fault binds the guest.", "method": "r²SCAN in our DFT code, with plane waves and PAW, in a fixed periodic cell of 144 sites, in which the faults lie 27 Å apart and the guest 9.6 Å from its images. The learned potential PET-MAD, which knows no charge, relaxed 15 starts, with the guest or its neighbours pushed off each site. r²SCAN relaxed every atom, from each ideal site, keeping each start's symmetry. The plane waves faded out smoothly about a cutoff of 420 eV, with Gaussian smearing of 0.2 eV, and energies are taken to zero width. It was relaxed on 4×4×1 k-points, and its energy is on 7×7×2. Our DFT code's search for lower electronic states ran on each final structure, on the coarser mesh, and included magnetic ones. PBEsol and RPBE repeated the main sites as single points on r²SCAN's structures, at 330 and 330 eV. The structures were scaled by 0.997 for PBEsol and 1.009 for RPBE, which brings the pure host to that functional's own volume. There is no spin–orbit coupling, and no vibration or temperature. Neighbours are listed out to 3.34 Å, or to 1.22 times the nearest one's distance if that is more.", "known_errors": "No segregation energy has been checked directly. The changes that they imply in an intrinsic fault's energy missed their check against four measured alloys of Cu and Ag, with 5 to 10% of solute: all fell, as measured, but the median error was 75% (8 mJ/m²), and the three of Cu fell too far. Wider or longer cells, or denser k-meshes, moved the energies of ten substitutional solutes in nonmagnetic elemental metals by 0.005 eV (5%) on average, and at most by 0.02. Larger cells weren't tried in compounds. A search with three times the starts and no symmetry changed one of 13 cases drawn at random, none of them an interstitial, by over 0.01 eV. That was Ni in TiN, by 0.06, which can leave its site in several directions. A metal's expansion is an estimate, corrected by the finer mesh's stress and a guessed stiffness, and can differ by 0.05 Å from its relaxed structure's.", "segregation_energy_on_the_site_nearest_the_fault's_middle_eV": {"r2SCAN": -0.485, "PBEsol": -0.423, "RPBE": -0.419}, "agreement": "The methods agree on the sign. They span 0.066, or 15% of their mean size.", "sites": [{"height_ang": -1.11, "segregation_energy_eV": {"r2SCAN": -0.485, "PBEsol": -0.423, "RPBE": -0.419}, "r2SCAN": {"without_the_guest": {"stacking": "cubic", "neighbours_ang": "3 Re at 2.731, 9 Re at 2.759", "bader_charge_e": -0.03}, "neighbours_ang": "3 Re at 2.785, 6 Re at 2.824, 3 Re at 2.850", "move_off_the_site_ang": 0.06, "bader_charge_e": 1.18, "segregation_on_the_coarser_mesh_eV": -0.469}}, {"height_ang": -3.36, "segregation_energy_eV": {"r2SCAN": -0.216, "PBEsol": -0.183, "RPBE": -0.183}, "r2SCAN": {"without_the_guest": {"stacking": "hexagonal", "neighbours_ang": "3 Re at 2.728, 9 Re at 2.759", "bader_charge_e": 0.03}, "neighbours_ang": "6 Re at 2.798, 3 Re at 2.805, 1 Re at 2.837, 2 Re at 2.844", "move_off_the_site_ang": 0.05, "bader_charge_e": 1.2, "segregation_on_the_coarser_mesh_eV": -0.219}}, {"height_ang": -5.58, "segregation_energy_eV": {"r2SCAN": 0.019}, "r2SCAN": {"without_the_guest": {"stacking": "hexagonal", "neighbours_ang": "3 Re at 2.728, 3 Re at 2.749, 6 Re at 2.759", "bader_charge_e": 0.0}, "neighbours_ang": "1 Re at 2.786, 2 Re at 2.792, 6 Re at 2.801, 1 Re at 2.813, 2 Re at 2.822", "move_off_the_site_ang": 0.04, "bader_charge_e": 1.17, "segregation_on_the_coarser_mesh_eV": 0.032}}, {"height_ang": -10.04, "segregation_energy_eV": {"r2SCAN": 0.012}, "r2SCAN": {"without_the_guest": {"stacking": "hexagonal", "neighbours_ang": "3 Re at 2.735, 3 Re at 2.747, 6 Re at 2.759", "bader_charge_e": 0.0}, "neighbours_ang": "4 Re at 2.797, 3 Re at 2.802, 3 Re at 2.811, 2 Re at 2.820", "move_off_the_site_ang": 0.02, "bader_charge_e": 1.18, "segregation_on_the_coarser_mesh_eV": 0.013}}, {"height_ang": -12.28, "role": "the reference", "stands_at_eV": 0.0, "r2SCAN": {"without_the_guest": {"stacking": "hexagonal", "neighbours_ang": "3 Re at 2.735, 3 Re at 2.747, 6 Re at 2.759", "bader_charge_e": 0.0}, "neighbours_ang": "4 Re at 2.797, 3 Re at 2.803, 1 Re at 2.809, 2 Re at 2.814, 2 Re at 2.820", "move_off_the_site_ang": 0.01, "bader_charge_e": 1.18}}], "change_in_the_fault's_energy_for_each_percent_of_those_sites_mJ_per_m2": {"about": "It's an estimate for dilute guests spread at random, with no segregation. One part sums the energies on the 6 atomic planes of Re nearest the fault, and is uncertain by about 1.8, from the reference alone. The other is from the clean fault's energies in our DFT code under biaxial strains of ±2%, as each per cent changes the lattice by +0.082%, taken as alike along all axes.", "r2SCAN": -33.4, "its_parts": {"from_the_sites": -33.1, "from_the_lattice": -0.3}}, "relaxation_volume_at_the_reference_from_the_cell's_pressure_r2SCAN_ang3": 3.6, "clean_fault_r2SCAN": {"energy_mJ_per_m2": 201, "expansion_along_the_normal_ang": 0.01, "volume_for_each_site_ang3": 14.71}, "perfect_crystal_r2SCAN": {"space_group": "P6_3/mmc (194)", "unstrained_cell_to_which_the_indices_refer": {"a_ang": 2.759, "b_ang": 2.759, "c_ang": 4.461, "alpha": 90.0, "beta": 90.0, "gamma": 120.0}, "bulk_modulus_at_fixed_shape_and_sites_GPa": 387}, "structures_r2SCAN": {"about": "The atoms are those nearest the guest, in Å from it, with z along the fault's normal.", "cell_ang": [[8.276, -4.778, 0.0], [0.0, 9.557, 0.0], [-1.379, -0.796, 26.776]], "at_a_height_of_-1.11_ang": ["Nb 0.000 0.000 0.000", "Re 0.002 -1.646 2.245", "Re -1.425 0.825 2.245", "Re 1.428 0.824 2.246", "Re 1.402 -2.449 -0.064", "Re -1.420 2.439 -0.064", "Re 1.422 2.439 -0.064", "Re 2.823 0.012 -0.064", "Re -1.402 -2.451 -0.063", "Re -2.823 0.011 -0.063", "Re -1.392 -0.804 -2.352", "Re 0.003 1.612 -2.351", "Re 1.397 -0.804 -2.351", "Re -2.710 -1.565 2.136", "Re 2.715 -1.566 2.137", "Re 0.001 3.134 2.137", "Re 0.003 -3.156 -2.295", "Re -2.732 1.580 -2.295", "Re 2.737 1.580 -2.297", "Re -0.001 0.000 -4.529", "Re -0.001 1.590 4.430", "Re 1.376 -0.796 4.430", "Re -1.380 -0.797 4.431", "Re 1.375 -4.013 2.177", "Re -2.788 3.197 2.177", "Re -1.374 -4.014 2.177", "Re -4.163 0.817 2.177", "Re -4.132 -2.386 -0.052", "Re 0.000 4.772 -0.052", "Re 4.133 -2.385 -0.052"], "at_the_reference": ["Nb 0.000 0.000 0.000", "Re 1.397 2.420 -0.007", "Re 2.795 0.000 -0.007", "Re 1.388 -2.430 -0.007", "Re -1.411 2.417 -0.007", "Re -1.402 -2.427 -0.007", "Re -2.803 0.000 -0.007", "Re 1.386 0.800 2.302", "Re 1.385 0.800 -2.309", "Re -0.016 -1.622 2.299", "Re -1.412 0.797 2.299", "Re -0.016 -1.620 -2.308", "Re -1.411 0.796 -2.308", "Re 2.723 -1.588 2.204", "Re -0.013 3.152 2.204", "Re 2.724 -1.587 -2.215", "Re -0.013 3.153 -2.215", "Re -2.754 -1.590 2.210", "Re -2.753 -1.590 -2.220", "Re -0.010 -0.006 4.472", "Re -0.008 -0.005 -4.487", "Re 4.131 2.385 -0.006", "Re 2.763 3.182 -2.246", "Re 4.138 0.802 -2.246", "Re -0.009 4.776 -0.005", "Re 4.132 -2.396 -0.005", "Re 1.361 -4.005 2.238", "Re -2.788 3.181 2.238", "Re 1.361 -4.005 -2.246", "Re -2.788 3.181 -2.246"]}, "notes_on_the_results": {"doubts": ["r²SCAN in VASP gave no result, as its run crashed, or ran out of time or memory."]}, "run_times": ["r²SCAN relaxation of the perfect crystal, in our DFT code (2 atoms): 23 s on 8 vCPUs (AMD EPYC).", "r²SCAN relaxation of a fault, with single points of it and of the perfect crystal, in our DFT code (12 atoms): 305 s on 16 vCPUs (AMD EPYC).", "a search of a guest's sites and forms on the learned potential PET-MAD (144 atoms): 57 s on 16 vCPUs (Intel Xeon).", "r²SCAN runs of the wide cell without a guest, in our DFT code, 2 runs (144 atoms): 221 to 672 s each on 16 vCPUs (AMD EPYC, AMD EPYC 9755).", "r²SCAN relaxation and single point of a guest at one site, in our DFT code, 5 runs (144 atoms): 3,363 to 4,235 s each on 16 vCPUs (AMD EPYC, AMD EPYC 9755, Intel Xeon).", "PBEsol search for the perfect crystal's volume, in our DFT code (2 atoms): 11 s on 8 vCPUs (AMD EPYC).", "PBEsol single points on r²SCAN's structures, in our DFT code, 3 runs (144 atoms): 880 to 1,230 s each on 16 vCPUs (AMD EPYC 9755, Intel Xeon 6975P-C).", "RPBE search for the perfect crystal's volume, in our DFT code (2 atoms): 14 s on 8 vCPUs (AMD EPYC).", "RPBE single points on r²SCAN's structures, in our DFT code, 3 runs (144 atoms): 1,139 to 1,494 s each on 16 vCPUs (AMD EPYC 9755, Intel Xeon 6975P-C)."]}